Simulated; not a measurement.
{"material": "amorphous Al₀.₇Ti₀.₃O₁.₆₅ on monolayer WSe₂", "family": "amorphous insulators on monolayer channels", "design": {"channel": "WSe2", "host": "Al", "guest": "Ti", "share": 0.3, "nitrogen": 0}, "what": "one cell of amorphous Al₀.₇Ti₀.₃O₁.₆₅", "formula": "Al30Ti13O71", "method": "Quenched from the melt with the learned potential PET-MAD, which also gave the vibrations, and relaxed with its cell in r²SCAN (our DFT code). The gap with vibrations is from one snapshot, so its difference from the gap at rest is noisy. A gap is at Γ. It passes over one filled level for every 20 anions, and up to as many empty ones that are spread over fewer than ten atoms. The optical permittivity is from r²SCAN in VASP.", "check_against_measurements": {"summary": "This method failed its check, against 20 barriers for holes by photoemission on MoS₂ and WS₂ of one or more layers. A change of insulator was 1.31 eV off (root mean square), where 0.5 was allowed and predicting no change gives 1.28. The values were 1.0 eV off, and the worst, one each of TiO₂ and ZnO, 2.5 eV. Three changes of channel on silica were 0.95 eV off, against 0.57. Six conduction edges by internal photoemission were from 0.4 eV too low to 1.4 eV too high. These figures are from before hydrogen was tethered to the anions in the melt. The channel's gap, which the barrier for electrons subtracts, is unchecked, as are the density, the permittivity and the bonds.", "properties": {}}, "caveats": ["By our own rule, a cell is partly crystallised if its cations' strongest Bragg peak is over half a perfect crystal's. Glassy ones have 0.15 to 0.4 of it, and some lie between.", "The hybrid's gaps of these glasses can miss those of real films by about 2 eV either way. Silica's is 9.9 eV against a measured 8.9 (Afanas'ev and Stesmans, 2000)."], "quench_ps": 13.8, "partly_crystallised": false, "density_g_cm3": 2.961, "optical_permittivity_zz": 3.196, "gap_ev": {"r2scan": 3.428, "hse06": 4.747, "dielectric_dependent_pbe0": 6.173, "dielectric_dependent_pbe0_with_vibrations": 5.803}, "cations": {"Al": {"anions_around": 4.433, "median_bond_angstrom": 1.801}, "Ti": {"anions_around": 5.231, "median_bond_angstrom": 1.923}}, "largest_force_left_ev_angstrom": 0.049, "structure_from_learned_potential": {"lattice_angstrom": [[11.292, 0.0, 0.0], [0.0, 11.292, 0.0], [0.0, 0.0, 11.292]], "sites_fractional": [["O", 0.8084, 0.3976, 0.6986], ["O", 0.3915, 0.0314, 0.7171], ["O", 0.5412, 0.9273, 0.3334], ["O", 0.2297, 0.4526, 0.6596], ["Al", 0.7091, 0.8349, 0.0794], ["Al", 0.2754, 0.0284, 0.456], ["Al", 0.6855, 0.1526, 0.6663], ["Al", 0.409, 0.0326, 0.8713], ["O", 0.9452, 0.2438, 0.8357], ["O", 0.8474, 0.4036, 0.9954], ["O", 0.5216, 0.0965, 0.1615], ["Al", 0.6037, 0.7915, 0.325], ["O", 0.9615, 0.1446, 0.4147], ["O", 0.5135, 0.3649, 0.022], ["O", 0.05, 0.4791, 0.831], ["Ti", 0.8036, 0.5834, 0.0056], ["Al", 0.5185, 0.822, 0.858], ["O", 0.9325, 0.3673, 0.224], ["O", 0.8698, 0.1409, 0.1244], ["Al", 0.9896, 0.0447, 0.0822], ["O", 0.0506, 0.6602, 0.6577], ["Al", 0.8463, 0.2968, 0.1141], ["O", 0.7346, 0.792, 0.2308], ["Al", 0.5126, 0.5184, 0.9514], ["O", 0.1379, 0.2594, 0.2989], ["O", 0.7154, 0.9868, 0.0512], ["Al", 0.2017, 0.1843, 0.9653], ["O", 0.894, 0.4034, 0.4278], ["O", 0.0823, 0.1659, 0.0554], ["O", 0.5361, 0.5643, 0.6636], ["O", 0.5155, 0.703, 0.2316], ["O", 0.5631, 0.8067, 0.0239], ["O", 0.3574, 0.6799, 0.623], ["Al", 0.0116, 0.0093, 0.3551], ["O", 0.259, 0.7241, 0.0484], ["O", 0.7002, 0.2752, 0.1717], ["O", 0.7605, 0.2096, 0.5418], ["O", 0.3102, 0.0742, 0.3109], ["O", 0.4378, 0.5735, 0.0846], ["Al", 0.1045, 0.6658, 0.3738], ["Ti", 0.9116, 0.7837, 0.2508], ["Al", 0.6543, 0.1328, 0.4413], ["O", 0.3779, 0.9299, 0.5092], ["Ti", 0.2021, 0.406, 0.5034], ["O", 0.3847, 0.4726, 0.8489], ["O", 0.6867, 0.1971, 0.9405], ["O", 0.6003, 0.2756, 0.7153], ["O", 0.1704, 0.7573, 0.4787], ["Al", 0.4509, 0.3367, 0.3615], ["O", 0.9282, 0.888, 0.1227], ["Ti", 0.2208, 0.4493, 0.8165], ["Al", 0.0757, 0.1404, 0.5388], ["Ti", 0.5697, 0.285, 0.8849], ["O", 0.6192, 0.4493, 0.8503], ["O", 0.2375, 0.1289, 0.5782], ["O", 0.0994, 0.7578, 0.2431], ["O", 0.2434, 0.6493, 0.8149], ["Al", 0.5584, 0.5523, 0.1931], ["Al", 0.6222, 0.5386, 0.4237], ["O", 0.3418, 0.354, 0.4669], ["Ti", 0.4449, 0.2326, 0.1022], ["Al", 0.4839, 0.9613, 0.6142], ["O", 0.549, 0.23, 0.401], ["Al", 0.6989, 0.0456, 0.9077], ["O", 0.7162, 0.544, 0.2973], ["O", 0.0423, 0.0799, 0.6855], ["O", 0.3699, 0.8746, 0.9035], ["Ti", 0.7023, 0.1161, 0.1761], ["O", 0.9456, 0.6432, 0.3586], ["O", 0.038, 0.7423, 0.8873], ["O", 0.2387, 0.0709, 0.8658], ["Al", 0.9339, 0.0938, 0.7981], ["Al", 0.6384, 0.4411, 0.694], ["O", 0.6064, 0.0515, 0.5745], ["O", 0.8548, 0.5776, 0.8469], ["Al", 0.3995, 0.5996, 0.7564], ["O", 0.9169, 0.8877, 0.3621], ["O", 0.9375, 0.9963, 0.9223], ["O", 0.0754, 0.299, 0.5209], ["O", 0.2099, 0.3117, 0.884], ["Al", 0.9563, 0.8442, 0.9713], ["Al", 0.8049, 0.359, 0.5441], ["Ti", 0.9044, 0.3937, 0.8387], ["Al", 0.1898, 0.8442, 0.1488], ["Al", 0.1918, 0.1484, 0.2115], ["Al", 0.5106, 0.7027, 0.592], ["O", 0.4475, 0.1767, 0.9208], ["O", 0.5676, 0.9765, 0.8601], ["O", 0.8087, 0.7612, 0.9813], ["Ti", 0.874, 0.5117, 0.2899], ["Al", 0.9967, 0.6246, 0.796], ["O", 0.6749, 0.4475, 0.5342], ["O", 0.3933, 0.3129, 0.2211], ["Al", 0.432, 0.9935, 0.2498], ["O", 0.595, 0.6947, 0.4578], ["O", 0.1216, 0.9993, 0.4614], ["O", 0.1928, 0.8692, 0.7259], ["O", 0.7307, 0.0727, 0.3217], ["O", 0.5362, 0.8261, 0.6861], ["Al", 0.0013, 0.2922, 0.3629], ["Ti", 0.4264, 0.7403, 0.0913], ["O", 0.0917, 0.0161, 0.2181], ["O", 0.2957, 0.1585, 0.0888], ["O", 0.3458, 0.8767, 0.1782], ["Ti", 0.1913, 0.7304, 0.629], ["O", 0.6528, 0.5611, 0.0585], ["O", 0.49, 0.6673, 0.8696], ["Ti", 0.2138, 0.7886, 0.9041], ["Ti", 0.2188, 0.0309, 0.7108], ["O", 0.5116, 0.4815, 0.3305], ["O", 0.7772, 0.0724, 0.7674], ["O", 0.1234, 0.8951, 0.0143], ["O", 0.1565, 0.524, 0.4053], ["O", 0.89, 0.6002, 0.1413]]}, "structure_after_r2scan": {"lattice_angstrom": [[11.05, -0.068, 0.037], [-0.068, 11.373, 0.366], [0.037, 0.366, 11.47]], "sites_fractional": [["O", 0.8015, 0.4174, 0.6943], ["O", 0.4116, 0.0342, 0.7199], ["O", 0.5318, 0.9107, 0.333], ["O", 0.2346, 0.4629, 0.6578], ["Al", 0.7141, 0.8337, 0.0845], ["Al", 0.2747, 0.0245, 0.4626], ["Al", 0.6879, 0.1583, 0.6634], ["Al", 0.4278, 0.0198, 0.8727], ["O", 0.9398, 0.2622, 0.8208], ["O", 0.8539, 0.4056, 0.9991], ["O", 0.5071, 0.0921, 0.1603], ["Al", 0.5991, 0.7806, 0.3206], ["O", 0.9568, 0.1576, 0.4334], ["O", 0.5001, 0.3506, 0.0207], ["O", 0.0493, 0.4846, 0.832], ["Ti", 0.8137, 0.5818, 0.0094], ["Al", 0.5359, 0.8128, 0.8536], ["O", 0.9152, 0.3652, 0.2418], ["O", 0.8657, 0.1555, 0.1239], ["Al", 0.9839, 0.0602, 0.1004], ["O", 0.0527, 0.6723, 0.6583], ["Al", 0.8358, 0.3072, 0.125], ["O", 0.7393, 0.7934, 0.2369], ["Al", 0.5127, 0.5071, 0.9516], ["O", 0.1382, 0.28, 0.3144], ["O", 0.7098, 0.9863, 0.0618], ["Al", 0.1904, 0.162, 0.9464], ["O", 0.9011, 0.4215, 0.438], ["O", 0.0422, 0.1147, 0.9643], ["O", 0.5333, 0.5634, 0.6718], ["O", 0.5207, 0.6952, 0.2215], ["O", 0.5784, 0.7915, 0.0154], ["O", 0.3583, 0.6845, 0.6247], ["Al", 0.0088, 0.0367, 0.3614], ["O", 0.2632, 0.711, 0.0433], ["O", 0.6844, 0.2735, 0.1662], ["O", 0.7545, 0.2279, 0.536], ["O", 0.3071, 0.0608, 0.314], ["O", 0.4434, 0.5647, 0.0819], ["Al", 0.1038, 0.6743, 0.3769], ["Ti", 0.9163, 0.8048, 0.2594], ["Al", 0.659, 0.1425, 0.4399], ["O", 0.3753, 0.9282, 0.5265], ["Ti", 0.2041, 0.4138, 0.5073], ["O", 0.375, 0.4711, 0.8561], ["O", 0.6952, 0.1854, 0.94], ["O", 0.5975, 0.2721, 0.7213], ["O", 0.1731, 0.7663, 0.4727], ["Al", 0.4386, 0.3259, 0.3544], ["O", 0.9369, 0.9064, 0.1234], ["Ti", 0.2152, 0.4375, 0.8114], ["Al", 0.0793, 0.1459, 0.5515], ["Ti", 0.576, 0.2714, 0.8877], ["O", 0.6187, 0.4376, 0.8538], ["O", 0.2487, 0.1293, 0.5749], ["O", 0.1026, 0.7663, 0.243], ["O", 0.2419, 0.6531, 0.8138], ["Al", 0.566, 0.5475, 0.1881], ["Al", 0.6055, 0.5299, 0.4168], ["O", 0.3443, 0.3609, 0.4678], ["Ti", 0.4252, 0.2229, 0.0948], ["Al", 0.4946, 0.9601, 0.6167], ["O", 0.5379, 0.2208, 0.3966], ["Al", 0.7293, 0.0328, 0.9039], ["O", 0.7104, 0.5467, 0.2966], ["O", 0.0606, 0.0884, 0.7039], ["O", 0.3849, 0.8613, 0.9025], ["Ti", 0.6923, 0.1148, 0.1727], ["O", 0.9408, 0.6574, 0.3583], ["O", 0.0383, 0.7473, 0.8852], ["O", 0.2588, 0.0537, 0.8689], ["Al", 0.949, 0.1038, 0.8186], ["Al", 0.6323, 0.4399, 0.6963], ["O", 0.6165, 0.0543, 0.5732], ["O", 0.8532, 0.5888, 0.85], ["Al", 0.3958, 0.6009, 0.7612], ["O", 0.9214, 0.9074, 0.3611], ["O", 0.8873, 0.9703, 0.9003], ["O", 0.0793, 0.3041, 0.5336], ["O", 0.204, 0.2898, 0.8581], ["Al", 0.9612, 0.8487, 0.9745], ["Al", 0.8001, 0.3748, 0.5471], ["Ti", 0.895, 0.4027, 0.8377], ["Al", 0.2011, 0.8217, 0.1332], ["Al", 0.216, 0.1803, 0.2378], ["Al", 0.5152, 0.7008, 0.5922], ["O", 0.4518, 0.1585, 0.9336], ["O", 0.5895, 0.9663, 0.8564], ["O", 0.8225, 0.7561, 0.0054], ["Ti", 0.8736, 0.5206, 0.2927], ["Al", 0.0002, 0.633, 0.7976], ["O", 0.6585, 0.4461, 0.5334], ["O", 0.3636, 0.2795, 0.2289], ["Al", 0.4246, 0.9795, 0.2481], ["O", 0.5833, 0.6822, 0.4525], ["O", 0.1161, 0.0096, 0.4698], ["O", 0.2016, 0.8719, 0.7266], ["O", 0.7245, 0.0772, 0.3207], ["O", 0.5479, 0.8205, 0.6828], ["Al", 0.9975, 0.3044, 0.3771], ["Ti", 0.4321, 0.7302, 0.0784], ["O", 0.0796, 0.0728, 0.2231], ["O", 0.2576, 0.1733, 0.0833], ["O", 0.3505, 0.8701, 0.1647], ["Ti", 0.1957, 0.7429, 0.6235], ["O", 0.6601, 0.5452, 0.0573], ["O", 0.4952, 0.6594, 0.8697], ["Ti", 0.2152, 0.7857, 0.8939], ["Ti", 0.2356, 0.0327, 0.7122], ["O", 0.5058, 0.4674, 0.3164], ["O", 0.7901, 0.0969, 0.7609], ["O", 0.1271, 0.8833, 0.0088], ["O", 0.1552, 0.533, 0.4066], ["O", 0.9038, 0.583, 0.1432]]}, "run_times": ["r²SCAN and HSE06 on the channel in our DFT code, 2 runs (3 to 12 atoms): 24 to 45 s each on 16 vCPUs (AMD EPYC, Intel Xeon).", "melt, quench and vibrations of the glass with PET-MAD, 6 runs (114 atoms): 2,612 to 3,048 s each on 4 vCPUs (AMD EPYC).", "r²SCAN relaxation of the glass in our DFT code, 6 runs (114 atoms): 104 to 600 s each on 16 vCPUs (AMD EPYC, Intel Xeon).", "levels of the glass in our DFT code, once with HSE06 and twice with dielectric-dependent PBE0, 6 runs (114 atoms): 201 to 953 s each on 16 vCPUs (AMD EPYC).", "melt and quench of the film with PET-MAD, 16 runs (150 atoms): 995 to 2,243 s each on 4 vCPUs (AMD EPYC, Intel Xeon).", "relaxation of the sheet on the film with PET-MAD and D3, 16 runs (186 atoms): 412 to 1,109 s each on 4 vCPUs (AMD EPYC).", "r²SCAN+rVV10 relaxation of the stack in our DFT code, 16 runs (186 atoms): 77 to 430 s each on 16 vCPUs (AMD EPYC, Intel Xeon)."]}